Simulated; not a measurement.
{"material": "amorphous Zr₀.₉Be₀.₁O₁.₉ on GaN", "family": "amorphous insulators on GaN and silicon carbide", "design": {"channel": "GaN", "host": "Zr", "guest": "Be", "share": 0.1, "nitrogen": 0}, "what": "one periodic stack of amorphous Zr₀.₉Be₀.₁O₁.₉ and GaN(0001), with two interfaces", "formula": "Be4Ga120Zr33H18N120O79", "method": "Quenched from the melt with the learned potential PET-MAD, and partly relaxed in r²SCAN with the channel's inner planes held. The barriers use this stack's line-up, HSE06 edges for the channel, and dielectric-dependent PBE0 edges for the vibrating glass. The channel is two mirrored halves, whose backs are capped with hydrogen and face each other across a gap.", "check_against_measurements": {"summary": "Barriers for holes were compared with 18 photoemission values from three groups, mostly of simple oxides on GaN. A change of insulator within one group's values was 0.63 eV off, against 1.03 eV for predicting no change, but among the metal oxides alone it was hardly better than predicting no change. Barriers for electrons failed the same check (1.6 eV off, no better than no change), and oxynitrides, the interface's own dipole and the other properties are unchecked.", "properties": {"barrier for holes": {"bar": "missed, with an error in a change of 0.63 eV, where 0.5 was allowed and predicting no change gives 1.03", "least_change_taken_as_resolved": "0.65 eV"}}, "failed": {"barrier for electrons": "an error in a change of 1.63 eV, against a bar of 0.50 and 1.60 for predicting no change"}}, "known_limit": "Against 12 measured cases on GaN and SiC, ten of this method's conduction edges were within about 0.8 eV, as often high as low. MgO's was about 3 eV too low, and that of an oxide of Al and Ti 1.5 eV too high. So a change in the barrier for electrons between insulators was no better than predicting none.", "caveats": ["By our own rule, a cell is partly crystallised if its cations' strongest Bragg peak is over half a perfect crystal's. Glassy ones have 0.15 to 0.4 of it, and some lie between.", "The hybrid's gaps of these glasses can miss those of real films by about 2 eV either way. Silica's is 9.9 eV against a measured 8.9 (Afanas'ev and Stesmans, 2000), and MgO's barriers on GaN are 2.3 eV for holes and 0.1 for electrons, against a measured 1.2 and 2.8 (Supardan and colleagues, 2019)."], "against_photoemission": "This very pair wasn't compared. In the check's ZrO₂ on GaN, the insulator's conduction edge over the channel's valence edge is 0.32 eV below one group's measured value, and the barrier for holes is 0.75 eV above one group's measured value. This design may miss by another amount.", "quench_ps": 13.8, "partly_crystallised": false, "strongest_bragg_peak_of_the_cations": 0.445, "barriers_ev": {"electrons": 1.439, "holes": 1.012}, "r2scan_gap_at_one_k_point_ev": 2.402, "largest_force_left_ev_angstrom": 0.1, "structure_from_learned_potential": {"lattice_angstrom": [[9.567, 5.524, 0.0], [-9.567, 5.524, 0.0], [0.0, 0.0, 44.596]], "sites_fractional": [["Ga", 0.9999, 0.4942, 0.6282], ["Ga", 0.1686, 0.836, 0.6311], ["Ga", 0.0007, 0.9988, 0.6283], ["Ga", 0.1698, 0.3381, 0.6272], ["Ga", 0.3333, 0.6666, 0.6256], ["Ga", 0.3386, 0.1683, 0.6293], ["Ga", 0.4949, 0.4981, 0.6294], ["Ga", 0.6624, 0.8313, 0.6298], ["Ga", 0.5031, 0.9975, 0.6298], ["Ga", 0.663, 0.3376, 0.6297], ["Ga", 0.8338, 0.6678, 0.6291], ["Ga", 0.8417, 0.1687, 0.6305], ["N", 0.1636, 0.6679, 0.6156], ["N", 0.3351, 0.9985, 0.615], ["N", 0.1689, 0.1663, 0.6155], ["N", 0.3345, 0.5012, 0.6123], ["N", 0.5024, 0.8348, 0.6137], ["N", 0.4985, 0.3348, 0.6137], ["N", 0.6652, 0.6656, 0.6159], ["N", 0.8312, 0.997, 0.6153], ["N", 0.6703, 0.1697, 0.6177], ["N", 0.8342, 0.5013, 0.6149], ["N", 0.0026, 0.833, 0.6152], ["N", 0.0016, 0.3322, 0.6129], ["Ga", 0.1656, 0.6672, 0.5711], ["Ga", 0.3334, 0.9996, 0.5714], ["Ga", 0.1675, 0.1667, 0.5712], ["Ga", 0.3338, 0.4996, 0.5698], ["Ga", 0.501, 0.8342, 0.5704], ["Ga", 0.4997, 0.3336, 0.5707], ["Ga", 0.6661, 0.6663, 0.5715], ["Ga", 0.8327, 0.9997, 0.5713], ["Ga", 0.6675, 0.1674, 0.5722], ["Ga", 0.8332, 0.5001, 0.5712], ["Ga", 0.0009, 0.8332, 0.5711], ["Ga", 0.0001, 0.333, 0.5702], ["N", 0.0, 0.5, 0.5566], ["N", 0.1667, 0.8333, 0.5566], ["N", 0.0, 0.0, 0.5566], ["N", 0.1667, 0.3333, 0.5566], ["N", 0.3333, 0.6667, 0.5566], ["N", 0.3333, 0.1667, 0.5566], ["N", 0.5, 0.5, 0.5566], ["N", 0.6667, 0.8333, 0.5566], ["N", 0.5, 0.0, 0.5566], ["N", 0.6667, 0.3333, 0.5566], ["N", 0.8333, 0.6667, 0.5566], ["N", 0.8333, 0.1667, 0.5566], ["Ga", 0.0, 0.5, 0.5127], ["Ga", 0.1667, 0.8333, 0.5127], ["Ga", 0.0, 0.0, 0.5127], ["Ga", 0.1667, 0.3333, 0.5127], ["Ga", 0.3333, 0.6667, 0.5127], ["Ga", 0.3333, 0.1667, 0.5127], ["Ga", 0.5, 0.5, 0.5127], ["Ga", 0.6667, 0.8333, 0.5127], ["Ga", 0.5, 0.0, 0.5127], ["Ga", 0.6667, 0.3333, 0.5127], ["Ga", 0.8333, 0.6667, 0.5127], ["Ga", 0.8333, 0.1667, 0.5127], ["N", 0.1667, 0.6667, 0.4983], ["N", 0.3333, 1.0, 0.4983], ["N", 0.1667, 0.1667, 0.4983], ["N", 0.3333, 0.5, 0.4983], ["N", 0.5, 0.8333, 0.4983], ["N", 0.5, 0.3333, 0.4983], ["N", 0.6667, 0.6667, 0.4983], ["N", 0.8333, 1.0, 0.4983], ["N", 0.6667, 0.1667, 0.4983], ["N", 0.8333, 0.5, 0.4983], ["N", 0.0, 0.8333, 0.4983], ["N", 1.0, 0.3333, 0.4983], ["Ga", 0.1667, 0.6667, 0.4544], ["Ga", 0.3333, 1.0, 0.4544], ["Ga", 0.1667, 0.1667, 0.4544], ["Ga", 0.3333, 0.5, 0.4544], ["Ga", 0.5, 0.8333, 0.4544], ["Ga", 0.5, 0.3333, 0.4544], ["Ga", 0.6667, 0.6667, 0.4544], ["Ga", 0.8333, 1.0, 0.4544], ["Ga", 0.6667, 0.1667, 0.4544], ["Ga", 0.8333, 0.5, 0.4544], ["Ga", 0.0, 0.8333, 0.4544], ["Ga", 1.0, 0.3333, 0.4544], ["N", 0.0, 0.5, 0.4401], ["N", 0.1667, 0.8333, 0.4401], ["N", 0.0, 0.0, 0.4401], ["N", 0.1667, 0.3333, 0.4401], ["N", 0.3333, 0.6667, 0.4401], ["N", 0.3333, 0.1667, 0.4401], ["N", 0.5, 0.5, 0.4401], ["N", 0.6667, 0.8333, 0.4401], ["N", 0.5, 0.0, 0.4401], ["N", 0.6667, 0.3333, 0.4401], ["N", 0.8333, 0.6667, 0.4401], ["N", 0.8333, 0.1667, 0.4401], ["Ga", 0.0, 0.5, 0.3962], ["Ga", 0.1667, 0.8333, 0.3962], ["Ga", 0.0, 0.0, 0.3962], ["Ga", 0.1667, 0.3333, 0.3962], ["Ga", 0.3333, 0.6667, 0.3962], ["Ga", 0.3333, 0.1667, 0.3962], ["Ga", 0.5, 0.5, 0.3962], ["Ga", 0.6667, 0.8333, 0.3962], ["Ga", 0.5, 0.0, 0.3962], ["Ga", 0.6667, 0.3333, 0.3962], ["Ga", 0.8333, 0.6667, 0.3962], ["Ga", 0.8333, 0.1667, 0.3962], ["N", 0.1667, 0.6667, 0.3818], ["N", 0.3333, 1.0, 0.3818], ["N", 0.1667, 0.1667, 0.3818], ["N", 0.3333, 0.5, 0.3818], ["N", 0.5, 0.8333, 0.3818], ["N", 0.5, 0.3333, 0.3818], ["N", 0.6667, 0.6667, 0.3818], ["N", 0.8333, 1.0, 0.3818], ["N", 0.6667, 0.1667, 0.3818], ["N", 0.8333, 0.5, 0.3818], ["N", 0.0, 0.8333, 0.3818], ["N", 1.0, 0.3333, 0.3818], ["H", 0.3333, 1.0, 0.359], ["H", 0.1667, 0.1667, 0.359], ["H", 0.3333, 0.5, 0.359], ["H", 0.5, 0.8333, 0.359], ["H", 0.6667, 0.6667, 0.359], ["H", 0.6667, 0.1667, 0.359], ["H", 0.8333, 0.5, 0.359], ["H", 0.0, 0.8333, 0.359], ["H", 1.0, 0.3333, 0.359], ["Ga", 0.0055, 0.5024, 0.9991], ["Ga", 0.1678, 0.8352, 0.9991], ["Ga", 0.9983, 0.9996, 0.0001], ["Ga", 0.1688, 0.3361, 0.997], ["Ga", 0.3395, 0.6672, 0.9977], ["Ga", 0.334, 0.1685, 0.9998], ["Ga", 0.5028, 0.5004, 0.0006], ["Ga", 0.6694, 0.8339, 0.003], ["Ga", 0.4952, 0.9969, 0.9986], ["Ga", 0.6693, 0.3335, 0.0022], ["Ga", 0.8351, 0.6649, 0.002], ["Ga", 0.8328, 0.1683, 0.0013], ["N", 0.172, 0.6689, 0.0127], ["N", 0.3321, 0.0019, 0.0143], ["N", 0.1656, 0.1688, 0.013], ["N", 0.334, 0.4987, 0.0135], ["N", 0.5, 0.833, 0.0141], ["N", 0.5016, 0.3335, 0.0147], ["N", 0.6682, 0.6657, 0.0155], ["N", 0.8354, 0.0033, 0.0151], ["N", 0.6629, 0.1626, 0.0144], ["N", 0.8385, 0.4985, 0.0151], ["N", 0.0021, 0.836, 0.0149], ["N", 0.0031, 0.3344, 0.0136], ["Ga", 0.1678, 0.6672, 0.0573], ["Ga", 0.3332, 0.0003, 0.0579], ["Ga", 0.1666, 0.1675, 0.0574], ["Ga", 0.3329, 0.4997, 0.0575], ["Ga", 0.499, 0.8331, 0.0579], ["Ga", 0.4999, 0.3332, 0.0584], ["Ga", 0.6667, 0.6661, 0.0589], ["Ga", 0.8343, 0.0008, 0.0587], ["Ga", 0.6655, 0.1653, 0.0582], ["Ga", 0.8347, 0.4998, 0.0586], ["Ga", 0.0011, 0.8343, 0.0583], ["Ga", 0.0013, 0.3339, 0.0577], ["N", 0.0, 0.5, 0.0726], ["N", 0.1667, 0.8333, 0.0726], ["N", 0.0, 0.0, 0.0726], ["N", 0.1667, 0.3333, 0.0726], ["N", 0.3333, 0.6667, 0.0726], ["N", 0.3333, 0.1667, 0.0726], ["N", 0.5, 0.5, 0.0726], ["N", 0.6667, 0.8333, 0.0726], ["N", 0.5, 0.0, 0.0726], ["N", 0.6667, 0.3333, 0.0726], ["N", 0.8333, 0.6667, 0.0726], ["N", 0.8333, 0.1667, 0.0726], ["Ga", 0.0, 0.5, 0.1165], ["Ga", 0.1667, 0.8333, 0.1165], ["Ga", 0.0, 0.0, 0.1165], ["Ga", 0.1667, 0.3333, 0.1165], ["Ga", 0.3333, 0.6667, 0.1165], ["Ga", 0.3333, 0.1667, 0.1165], ["Ga", 0.5, 0.5, 0.1165], ["Ga", 0.6667, 0.8333, 0.1165], ["Ga", 0.5, 0.0, 0.1165], ["Ga", 0.6667, 0.3333, 0.1165], ["Ga", 0.8333, 0.6667, 0.1165], ["Ga", 0.8333, 0.1667, 0.1165], ["N", 0.1667, 0.6667, 0.1308], ["N", 0.3333, 1.0, 0.1308], ["N", 0.1667, 0.1667, 0.1308], ["N", 0.3333, 0.5, 0.1308], ["N", 0.5, 0.8333, 0.1308], ["N", 0.5, 0.3333, 0.1308], ["N", 0.6667, 0.6667, 0.1308], ["N", 0.8333, 1.0, 0.1308], ["N", 0.6667, 0.1667, 0.1308], ["N", 0.8333, 0.5, 0.1308], ["N", 0.0, 0.8333, 0.1308], ["N", 1.0, 0.3333, 0.1308], ["Ga", 0.1667, 0.6667, 0.1747], ["Ga", 0.3333, 1.0, 0.1747], ["Ga", 0.1667, 0.1667, 0.1747], ["Ga", 0.3333, 0.5, 0.1747], ["Ga", 0.5, 0.8333, 0.1747], ["Ga", 0.5, 0.3333, 0.1747], ["Ga", 0.6667, 0.6667, 0.1747], ["Ga", 0.8333, 1.0, 0.1747], ["Ga", 0.6667, 0.1667, 0.1747], ["Ga", 0.8333, 0.5, 0.1747], ["Ga", 0.0, 0.8333, 0.1747], ["Ga", 1.0, 0.3333, 0.1747], ["N", 0.0, 0.5, 0.1891], ["N", 0.1667, 0.8333, 0.1891], ["N", 0.0, 0.0, 0.1891], ["N", 0.1667, 0.3333, 0.1891], ["N", 0.3333, 0.6667, 0.1891], ["N", 0.3333, 0.1667, 0.1891], ["N", 0.5, 0.5, 0.1891], ["N", 0.6667, 0.8333, 0.1891], ["N", 0.5, 0.0, 0.1891], ["N", 0.6667, 0.3333, 0.1891], ["N", 0.8333, 0.6667, 0.1891], ["N", 0.8333, 0.1667, 0.1891], ["Ga", 0.0, 0.5, 0.2329], ["Ga", 0.1667, 0.8333, 0.2329], ["Ga", 0.0, 0.0, 0.2329], ["Ga", 0.1667, 0.3333, 0.2329], ["Ga", 0.3333, 0.6667, 0.2329], ["Ga", 0.3333, 0.1667, 0.2329], ["Ga", 0.5, 0.5, 0.2329], ["Ga", 0.6667, 0.8333, 0.2329], ["Ga", 0.5, 0.0, 0.2329], ["Ga", 0.6667, 0.3333, 0.2329], ["Ga", 0.8333, 0.6667, 0.2329], ["Ga", 0.8333, 0.1667, 0.2329], ["N", 0.1667, 0.6667, 0.2473], ["N", 0.3333, 1.0, 0.2473], ["N", 0.1667, 0.1667, 0.2473], ["N", 0.3333, 0.5, 0.2473], ["N", 0.5, 0.8333, 0.2473], ["N", 0.5, 0.3333, 0.2473], ["N", 0.6667, 0.6667, 0.2473], ["N", 0.8333, 1.0, 0.2473], ["N", 0.6667, 0.1667, 0.2473], ["N", 0.8333, 0.5, 0.2473], ["N", 0.0, 0.8333, 0.2473], ["N", 1.0, 0.3333, 0.2473], ["H", 0.3333, 1.0, 0.2702], ["H", 0.1667, 0.1667, 0.2702], ["H", 0.3333, 0.5, 0.2702], ["H", 0.5, 0.8333, 0.2702], ["H", 0.6667, 0.6667, 0.2702], ["H", 0.6667, 0.1667, 0.2702], ["H", 0.8333, 0.5, 0.2702], ["H", 0.0, 0.8333, 0.2702], ["H", 1.0, 0.3333, 0.2702], ["Zr", 0.8497, 0.5111, 0.6923], ["Zr", 0.0503, 0.3456, 0.7633], ["O", 0.4015, 0.6082, 0.9002], ["O", 0.2635, 0.2535, 0.7129], ["Zr", 0.8378, 0.3508, 0.9331], ["O", 0.5291, 0.5021, 0.7322], ["Zr", 0.6766, 0.2591, 0.7446], ["Zr", 0.9758, 0.8142, 0.9344], ["Zr", 0.7287, 0.5744, 0.7628], ["O", 0.8065, 0.2679, 0.8489], ["O", 0.9862, 0.0001, 0.9573], ["O", 0.0347, 0.3153, 0.8094], ["O", 0.1843, 0.3574, 0.668], ["O", 0.339, 0.5672, 0.7143], ["O", 0.8697, 0.5477, 0.8499], ["O", 0.0675, 0.1644, 0.7663], ["Zr", 0.4508, 0.7822, 0.6992], ["O", 0.2108, 0.5419, 0.7704], ["O", 0.3465, 0.1264, 0.7936], ["O", 0.4518, 0.9687, 0.9586], ["O", 0.345, 0.2864, 0.9052], ["O", 0.649, 0.8241, 0.6728], ["O", 0.5577, 0.7762, 0.7371], ["O", 0.8894, 0.5873, 0.7892], ["O", 0.111, 0.8166, 0.8514], ["O", 0.2942, 0.6911, 0.8483], ["Zr", 0.108, 0.1812, 0.816], ["O", 0.9579, 0.6792, 0.9012], ["Zr", 0.7702, 0.6092, 0.8806], ["O", 0.8085, 0.7602, 0.7894], ["O", 0.4874, 0.1576, 0.9142], ["O", 0.848, 0.687, 0.6713], ["O", 0.9853, 0.1214, 0.8503], ["Zr", 0.3777, 0.4318, 0.8754], ["Zr", 0.4123, 0.559, 0.7556], ["O", 0.5435, 0.534, 0.8451], ["Zr", 0.8769, 0.4158, 0.8144], ["O", 0.8156, 0.7507, 0.847], ["Zr", 0.8205, 0.8432, 0.694], ["O", 0.7804, 0.7704, 0.9129], ["O", 0.8592, 0.6671, 0.962], ["Be", 0.3178, 0.9708, 0.7959], ["O", 0.2941, 0.3013, 0.8381], ["Be", 0.3186, 0.5022, 0.6808], ["O", 0.6058, 0.8738, 0.9113], ["O", 0.4269, 0.9211, 0.7975], ["O", 0.1716, 0.3428, 0.9537], ["Be", 0.9164, 0.3081, 0.6902], ["O", 0.6858, 0.8404, 0.962], ["O", 0.1275, 0.9678, 0.7403], ["Zr", 0.5269, 0.3426, 0.9322], ["Be", 0.359, 0.01, 0.6745], ["Zr", 0.4595, 0.8095, 0.8763], ["O", 0.0383, 0.9733, 0.8026], ["Zr", 0.5746, 0.9122, 0.7706], ["O", 0.8266, 0.7559, 0.7334], ["Zr", 0.573, 0.6794, 0.931], ["O", 0.3824, 0.1596, 0.6694], ["O", 0.4603, 0.7053, 0.7921], ["O", 0.6809, 0.3422, 0.9604], ["O", 0.3328, 0.8292, 0.7266], ["O", 0.324, 0.3481, 0.7768], ["Zr", 0.2677, 0.701, 0.8034], ["O", 0.0224, 0.3143, 0.7182], ["Zr", 0.3278, 0.9505, 0.9259], ["Zr", 0.4766, 0.3439, 0.8106], ["O", 0.5968, 0.8321, 0.8461], ["Zr", 0.6132, 0.1965, 0.8756], ["O", 0.2, 0.8779, 0.6739], ["O", 0.7619, 0.9628, 0.7847], ["O", 0.9693, 0.4552, 0.6686], ["O", 0.5251, 0.5076, 0.9591], ["O", 0.2493, 0.7417, 0.9055], ["Zr", 0.9833, 0.7696, 0.816], ["O", 0.3541, 0.6433, 0.9565], ["O", 0.8196, 0.1723, 0.9593], ["O", 0.5688, 0.548, 0.7893], ["O", 0.4661, 0.9901, 0.8756], ["O", 0.1746, 0.378, 0.8894], ["O", 0.5733, 0.5167, 0.903], ["O", 0.1649, 0.9935, 0.9141], ["O", 0.7902, 0.3029, 0.7068], ["Zr", 0.7897, 0.01, 0.932], ["O", 0.468, 0.9599, 0.6709], ["Zr", 0.0903, 0.6498, 0.8695], ["O", 0.7114, 0.4534, 0.7264], ["Zr", 0.1657, 0.1679, 0.9292], ["O", 0.4644, 0.2094, 0.733], ["O", 0.0716, 0.5632, 0.8239], ["Zr", 0.0656, 0.184, 0.6948], ["O", 0.9733, 0.1193, 0.9093], ["O", 0.3363, 0.1938, 0.9585], ["O", 0.1596, 0.8443, 0.9577], ["O", 0.6541, 0.3949, 0.6686], ["O", 0.8983, 0.1822, 0.6696], ["Zr", 0.1969, 0.5196, 0.9277], ["Zr", 0.914, 0.9427, 0.7632], ["O", 0.4522, 0.4791, 0.6701], ["Zr", 0.6482, 0.7192, 0.8211], ["O", 0.0055, 0.6347, 0.7207], ["Zr", 0.4921, 0.3572, 0.6989], ["O", 0.6109, 0.0603, 0.7425], ["O", 0.7131, 0.3901, 0.903], ["O", 0.0012, 0.4488, 0.9], ["O", 0.5461, 0.2818, 0.8462], ["O", 0.898, 0.014, 0.7208], ["O", 0.7756, 0.1753, 0.9039], ["O", 0.0193, 0.486, 0.9569], ["O", 0.3392, 0.649, 0.6658], ["Zr", 0.9595, 0.2493, 0.8761], ["O", 0.9946, 0.991, 0.6702], ["Zr", 0.2783, 0.1686, 0.7524], ["Zr", 0.1566, 0.8221, 0.7186], ["O", 0.644, 0.3581, 0.7846], ["O", 0.8633, 0.3306, 0.7707], ["O", 0.176, 0.8223, 0.7919]]}, "structure_after_r2scan": {"lattice_angstrom": [[9.567, 5.524, 0.0], [-9.567, 5.524, 0.0], [0.0, 0.0, 44.596]], "sites_fractional": [["Ga", 0.9985, 0.4937, 0.6287], ["Ga", 0.1675, 0.8357, 0.6308], ["Ga", 0.0001, 0.9989, 0.6284], ["Ga", 0.1689, 0.3379, 0.6274], ["Ga", 0.3323, 0.6662, 0.6259], ["Ga", 0.3379, 0.168, 0.6295], ["Ga", 0.4941, 0.4978, 0.6298], ["Ga", 0.6616, 0.8312, 0.6299], ["Ga", 0.5025, 0.997, 0.6299], ["Ga", 0.6622, 0.3378, 0.6299], ["Ga", 0.8333, 0.6679, 0.6292], ["Ga", 0.8409, 0.1688, 0.6307], ["N", 0.1627, 0.6672, 0.6157], ["N", 0.3348, 0.9987, 0.615], ["N", 0.1685, 0.1665, 0.6157], ["N", 0.3339, 0.501, 0.6125], ["N", 0.5014, 0.8342, 0.6139], ["N", 0.4977, 0.3348, 0.6139], ["N", 0.6645, 0.6654, 0.6161], ["N", 0.8306, 0.9971, 0.6154], ["N", 0.6696, 0.1698, 0.6178], ["N", 0.8333, 0.5013, 0.6151], ["N", 0.0017, 0.8332, 0.6151], ["N", 0.001, 0.3324, 0.6131], ["Ga", 0.1654, 0.667, 0.5713], ["Ga", 0.3334, 0.9997, 0.5713], ["Ga", 0.1675, 0.1668, 0.5713], ["Ga", 0.3338, 0.4997, 0.57], ["Ga", 0.501, 0.8341, 0.5705], ["Ga", 0.4996, 0.3337, 0.5708], ["Ga", 0.6659, 0.6663, 0.5716], ["Ga", 0.8326, 0.9997, 0.5714], ["Ga", 0.6674, 0.1674, 0.5722], ["Ga", 0.8332, 0.5002, 0.5713], ["Ga", 0.0007, 0.8332, 0.5712], ["Ga", 0.0, 0.3332, 0.5704], ["N", 0.0, 0.5, 0.5566], ["N", 0.1667, 0.8333, 0.5566], ["N", 0.0, 0.0, 0.5566], ["N", 0.1667, 0.3333, 0.5566], ["N", 0.3333, 0.6667, 0.5566], ["N", 0.3333, 0.1667, 0.5566], ["N", 0.5, 0.5, 0.5566], ["N", 0.6667, 0.8333, 0.5566], ["N", 0.5, 0.0, 0.5566], ["N", 0.6667, 0.3333, 0.5566], ["N", 0.8333, 0.6667, 0.5566], ["N", 0.8333, 0.1667, 0.5566], ["Ga", 0.0, 0.5, 0.5127], ["Ga", 0.1667, 0.8333, 0.5127], ["Ga", 0.0, 0.0, 0.5127], ["Ga", 0.1667, 0.3333, 0.5127], ["Ga", 0.3333, 0.6667, 0.5127], ["Ga", 0.3333, 0.1667, 0.5127], ["Ga", 0.5, 0.5, 0.5127], ["Ga", 0.6667, 0.8333, 0.5127], ["Ga", 0.5, 0.0, 0.5127], ["Ga", 0.6667, 0.3333, 0.5127], ["Ga", 0.8333, 0.6667, 0.5127], ["Ga", 0.8333, 0.1667, 0.5127], ["N", 0.1667, 0.6667, 0.4983], ["N", 0.3333, 1.0, 0.4983], ["N", 0.1667, 0.1667, 0.4983], ["N", 0.3333, 0.5, 0.4983], ["N", 0.5, 0.8333, 0.4983], ["N", 0.5, 0.3333, 0.4983], ["N", 0.6667, 0.6667, 0.4983], ["N", 0.8333, 1.0, 0.4983], ["N", 0.6667, 0.1667, 0.4983], ["N", 0.8333, 0.5, 0.4983], ["N", 0.0, 0.8333, 0.4983], ["N", 1.0, 0.3333, 0.4983], ["Ga", 0.1667, 0.6667, 0.4544], ["Ga", 0.3333, 1.0, 0.4544], ["Ga", 0.1667, 0.1667, 0.4544], ["Ga", 0.3333, 0.5, 0.4544], ["Ga", 0.5, 0.8333, 0.4544], ["Ga", 0.5, 0.3333, 0.4544], ["Ga", 0.6667, 0.6667, 0.4544], ["Ga", 0.8333, 1.0, 0.4544], ["Ga", 0.6667, 0.1667, 0.4544], ["Ga", 0.8333, 0.5, 0.4544], ["Ga", 0.0, 0.8333, 0.4544], ["Ga", 1.0, 0.3333, 0.4544], ["N", 0.0, 0.5, 0.4401], ["N", 0.1667, 0.8333, 0.4401], ["N", 0.0, 0.0, 0.4401], ["N", 0.1667, 0.3333, 0.4401], ["N", 0.3333, 0.6667, 0.4401], ["N", 0.3333, 0.1667, 0.4401], ["N", 0.5, 0.5, 0.4401], ["N", 0.6667, 0.8333, 0.4401], ["N", 0.5, 0.0, 0.4401], ["N", 0.6667, 0.3333, 0.4401], ["N", 0.8333, 0.6667, 0.4401], ["N", 0.8333, 0.1667, 0.4401], ["Ga", 0.0, 0.5, 0.3962], ["Ga", 0.1667, 0.8333, 0.3962], ["Ga", 0.0, 0.0, 0.3962], ["Ga", 0.1667, 0.3333, 0.3962], ["Ga", 0.3333, 0.6667, 0.3962], ["Ga", 0.3333, 0.1667, 0.3962], ["Ga", 0.5, 0.5, 0.3962], ["Ga", 0.6667, 0.8333, 0.3962], ["Ga", 0.5, 0.0, 0.3962], ["Ga", 0.6667, 0.3333, 0.3962], ["Ga", 0.8333, 0.6667, 0.3962], ["Ga", 0.8333, 0.1667, 0.3962], ["N", 0.1667, 0.6667, 0.3818], ["N", 0.3333, 1.0, 0.3818], ["N", 0.1667, 0.1667, 0.3818], ["N", 0.3333, 0.5, 0.3818], ["N", 0.5, 0.8333, 0.3818], ["N", 0.5, 0.3333, 0.3818], ["N", 0.6667, 0.6667, 0.3818], ["N", 0.8333, 1.0, 0.3818], ["N", 0.6667, 0.1667, 0.3818], ["N", 0.8333, 0.5, 0.3818], ["N", 0.0, 0.8333, 0.3818], ["N", 1.0, 0.3333, 0.3818], ["H", 0.3333, 1.0, 0.359], ["H", 0.1667, 0.1667, 0.359], ["H", 0.3333, 0.5, 0.359], ["H", 0.5, 0.8333, 0.359], ["H", 0.6667, 0.6667, 0.359], ["H", 0.6667, 0.1667, 0.359], ["H", 0.8333, 0.5, 0.359], ["H", 0.0, 0.8333, 0.359], ["H", 1.0, 0.3333, 0.359], ["Ga", 0.0035, 0.5013, 0.9989], ["Ga", 0.1663, 0.835, 0.9987], ["Ga", 0.9976, 0.9996, 0.9997], ["Ga", 0.1675, 0.335, 0.9974], ["Ga", 0.3376, 0.6663, 0.9978], ["Ga", 0.3324, 0.1687, 0.9997], ["Ga", 0.5017, 0.5004, 0.0012], ["Ga", 0.6681, 0.8338, 0.0032], ["Ga", 0.4929, 0.9957, 0.9984], ["Ga", 0.6684, 0.3334, 0.0024], ["Ga", 0.8346, 0.6658, 0.0019], ["Ga", 0.8312, 0.1673, 0.0009], ["N", 0.1703, 0.6682, 0.0125], ["N", 0.3308, 0.0017, 0.0141], ["N", 0.1645, 0.1683, 0.0133], ["N", 0.3326, 0.4983, 0.0138], ["N", 0.4984, 0.8325, 0.0142], ["N", 0.5009, 0.3332, 0.0149], ["N", 0.6677, 0.6662, 0.0157], ["N", 0.8347, 0.0032, 0.015], ["N", 0.6617, 0.1619, 0.0142], ["N", 0.8378, 0.4991, 0.015], ["N", 0.0017, 0.8364, 0.0148], ["N", 0.0013, 0.3337, 0.0135], ["Ga", 0.1675, 0.6672, 0.0572], ["Ga", 0.3329, 0.0003, 0.0577], ["Ga", 0.1663, 0.1673, 0.0574], ["Ga", 0.3326, 0.4996, 0.0576], ["Ga", 0.4987, 0.8331, 0.0579], ["Ga", 0.4997, 0.3331, 0.0584], ["Ga", 0.6668, 0.6662, 0.0589], ["Ga", 0.8344, 0.0009, 0.0586], ["Ga", 0.6653, 0.165, 0.0581], ["Ga", 0.8347, 0.5001, 0.0585], ["Ga", 0.001, 0.8345, 0.0581], ["Ga", 0.0009, 0.3337, 0.0576], ["N", 0.0, 0.5, 0.0726], ["N", 0.1667, 0.8333, 0.0726], ["N", 0.0, 0.0, 0.0726], ["N", 0.1667, 0.3333, 0.0726], ["N", 0.3333, 0.6667, 0.0726], ["N", 0.3333, 0.1667, 0.0726], ["N", 0.5, 0.5, 0.0726], ["N", 0.6667, 0.8333, 0.0726], ["N", 0.5, 0.0, 0.0726], ["N", 0.6667, 0.3333, 0.0726], ["N", 0.8333, 0.6667, 0.0726], ["N", 0.8333, 0.1667, 0.0726], ["Ga", 0.0, 0.5, 0.1165], ["Ga", 0.1667, 0.8333, 0.1165], ["Ga", 0.0, 0.0, 0.1165], ["Ga", 0.1667, 0.3333, 0.1165], ["Ga", 0.3333, 0.6667, 0.1165], ["Ga", 0.3333, 0.1667, 0.1165], ["Ga", 0.5, 0.5, 0.1165], ["Ga", 0.6667, 0.8333, 0.1165], ["Ga", 0.5, 0.0, 0.1165], ["Ga", 0.6667, 0.3333, 0.1165], ["Ga", 0.8333, 0.6667, 0.1165], ["Ga", 0.8333, 0.1667, 0.1165], ["N", 0.1667, 0.6667, 0.1308], ["N", 0.3333, 1.0, 0.1308], ["N", 0.1667, 0.1667, 0.1308], ["N", 0.3333, 0.5, 0.1308], ["N", 0.5, 0.8333, 0.1308], ["N", 0.5, 0.3333, 0.1308], ["N", 0.6667, 0.6667, 0.1308], ["N", 0.8333, 1.0, 0.1308], ["N", 0.6667, 0.1667, 0.1308], ["N", 0.8333, 0.5, 0.1308], ["N", 0.0, 0.8333, 0.1308], ["N", 1.0, 0.3333, 0.1308], ["Ga", 0.1667, 0.6667, 0.1747], ["Ga", 0.3333, 1.0, 0.1747], ["Ga", 0.1667, 0.1667, 0.1747], ["Ga", 0.3333, 0.5, 0.1747], ["Ga", 0.5, 0.8333, 0.1747], ["Ga", 0.5, 0.3333, 0.1747], ["Ga", 0.6667, 0.6667, 0.1747], ["Ga", 0.8333, 1.0, 0.1747], ["Ga", 0.6667, 0.1667, 0.1747], ["Ga", 0.8333, 0.5, 0.1747], ["Ga", 0.0, 0.8333, 0.1747], ["Ga", 1.0, 0.3333, 0.1747], ["N", 0.0, 0.5, 0.1891], ["N", 0.1667, 0.8333, 0.1891], ["N", 0.0, 0.0, 0.1891], ["N", 0.1667, 0.3333, 0.1891], ["N", 0.3333, 0.6667, 0.1891], ["N", 0.3333, 0.1667, 0.1891], ["N", 0.5, 0.5, 0.1891], ["N", 0.6667, 0.8333, 0.1891], ["N", 0.5, 0.0, 0.1891], ["N", 0.6667, 0.3333, 0.1891], ["N", 0.8333, 0.6667, 0.1891], ["N", 0.8333, 0.1667, 0.1891], ["Ga", 0.0, 0.5, 0.2329], ["Ga", 0.1667, 0.8333, 0.2329], ["Ga", 0.0, 0.0, 0.2329], ["Ga", 0.1667, 0.3333, 0.2329], ["Ga", 0.3333, 0.6667, 0.2329], ["Ga", 0.3333, 0.1667, 0.2329], ["Ga", 0.5, 0.5, 0.2329], ["Ga", 0.6667, 0.8333, 0.2329], ["Ga", 0.5, 0.0, 0.2329], ["Ga", 0.6667, 0.3333, 0.2329], ["Ga", 0.8333, 0.6667, 0.2329], ["Ga", 0.8333, 0.1667, 0.2329], ["N", 0.1667, 0.6667, 0.2473], ["N", 0.3333, 1.0, 0.2473], ["N", 0.1667, 0.1667, 0.2473], ["N", 0.3333, 0.5, 0.2473], ["N", 0.5, 0.8333, 0.2473], ["N", 0.5, 0.3333, 0.2473], ["N", 0.6667, 0.6667, 0.2473], ["N", 0.8333, 1.0, 0.2473], ["N", 0.6667, 0.1667, 0.2473], ["N", 0.8333, 0.5, 0.2473], ["N", 0.0, 0.8333, 0.2473], ["N", 1.0, 0.3333, 0.2473], ["H", 0.3333, 1.0, 0.2702], ["H", 0.1667, 0.1667, 0.2702], ["H", 0.3333, 0.5, 0.2702], ["H", 0.5, 0.8333, 0.2702], ["H", 0.6667, 0.6667, 0.2702], ["H", 0.6667, 0.1667, 0.2702], ["H", 0.8333, 0.5, 0.2702], ["H", 0.0, 0.8333, 0.2702], ["H", 1.0, 0.3333, 0.2702], ["Zr", 0.8449, 0.5087, 0.6929], ["Zr", 0.0426, 0.3402, 0.7644], ["O", 0.3937, 0.6021, 0.9003], ["O", 0.261, 0.2527, 0.7128], ["Zr", 0.8318, 0.3452, 0.9328], ["O", 0.5235, 0.4992, 0.7333], ["Zr", 0.6735, 0.258, 0.7452], ["Zr", 0.9743, 0.8161, 0.9339], ["Zr", 0.7189, 0.5755, 0.7628], ["O", 0.8002, 0.2608, 0.8487], ["O", 0.986, 0.0013, 0.9572], ["O", 0.039, 0.3082, 0.8095], ["O", 0.182, 0.3574, 0.6682], ["O", 0.3354, 0.5653, 0.7146], ["O", 0.8545, 0.5405, 0.8503], ["O", 0.0637, 0.1605, 0.766], ["Zr", 0.4476, 0.7817, 0.6994], ["O", 0.204, 0.5376, 0.7705], ["O", 0.3323, 0.1199, 0.7945], ["O", 0.4471, 0.9637, 0.9586], ["O", 0.3454, 0.2816, 0.9052], ["O", 0.6474, 0.8239, 0.6729], ["O", 0.5509, 0.7761, 0.7377], ["O", 0.8776, 0.5883, 0.7895], ["O", 0.0989, 0.8074, 0.8515], ["O", 0.2796, 0.6814, 0.8483], ["Zr", 0.1114, 0.178, 0.8157], ["O", 0.9485, 0.6739, 0.9014], ["Zr", 0.761, 0.608, 0.8806], ["O", 0.7933, 0.7594, 0.7896], ["O", 0.4864, 0.1555, 0.9157], ["O", 0.8467, 0.6865, 0.6714], ["O", 0.9922, 0.1198, 0.8509], ["Zr", 0.3751, 0.4274, 0.8763], ["Zr", 0.4048, 0.5567, 0.7561], ["O", 0.5489, 0.5306, 0.8472], ["Zr", 0.8541, 0.4112, 0.815], ["O", 0.8094, 0.7517, 0.8473], ["Zr", 0.8183, 0.8427, 0.6939], ["O", 0.7755, 0.7737, 0.9132], ["O", 0.8556, 0.6727, 0.9619], ["Be", 0.3041, 0.964, 0.7964], ["O", 0.2957, 0.3029, 0.8387], ["Be", 0.3165, 0.502, 0.681], ["O", 0.595, 0.8665, 0.9112], ["O", 0.4138, 0.9155, 0.7979], ["O", 0.1673, 0.339, 0.9545], ["Be", 0.9133, 0.3071, 0.6907], ["O", 0.6791, 0.8394, 0.9622], ["O", 0.1243, 0.9657, 0.74], ["Zr", 0.5228, 0.3409, 0.9332], ["Be", 0.3567, 0.0088, 0.6741], ["Zr", 0.4427, 0.7982, 0.8773], ["O", 0.028, 0.9679, 0.8022], ["Zr", 0.5645, 0.91, 0.7715], ["O", 0.8187, 0.7556, 0.7337], ["Zr", 0.5668, 0.6769, 0.9317], ["O", 0.3801, 0.1584, 0.6697], ["O", 0.4521, 0.7016, 0.7926], ["O", 0.6799, 0.342, 0.9607], ["O", 0.3263, 0.8267, 0.726], ["O", 0.3174, 0.3428, 0.7773], ["Zr", 0.254, 0.6932, 0.8036], ["O", 0.0182, 0.3113, 0.7188], ["Zr", 0.3255, 0.9502, 0.9256], ["Zr", 0.4709, 0.3362, 0.8111], ["O", 0.5793, 0.8221, 0.8465], ["Zr", 0.606, 0.1885, 0.8767], ["O", 0.1978, 0.8773, 0.6733], ["O", 0.7566, 0.9708, 0.784], ["O", 0.9654, 0.4544, 0.6691], ["O", 0.5228, 0.5073, 0.96], ["O", 0.2375, 0.7291, 0.9056], ["Zr", 0.9723, 0.7686, 0.8161], ["O", 0.3487, 0.6387, 0.9566], ["O", 0.8155, 0.1684, 0.9589], ["O", 0.5587, 0.5408, 0.7907], ["O", 0.4502, 0.9801, 0.879], ["O", 0.17, 0.3639, 0.8922], ["O", 0.5693, 0.5157, 0.9045], ["O", 0.1632, 0.9951, 0.9144], ["O", 0.7874, 0.3014, 0.7075], ["Zr", 0.781, 0.003, 0.9311], ["O", 0.4655, 0.9589, 0.6709], ["Zr", 0.0767, 0.64, 0.8693], ["O", 0.7062, 0.4518, 0.7269], ["Zr", 0.1603, 0.1713, 0.928], ["O", 0.461, 0.2101, 0.7337], ["O", 0.055, 0.5514, 0.8235], ["Zr", 0.0626, 0.1841, 0.6948], ["O", 0.9652, 0.1129, 0.909], ["O", 0.3345, 0.197, 0.9587], ["O", 0.1555, 0.8429, 0.9575], ["O", 0.6512, 0.393, 0.6689], ["O", 0.8952, 0.182, 0.67], ["Zr", 0.1907, 0.5165, 0.9278], ["Zr", 0.9033, 0.9424, 0.7634], ["O", 0.4502, 0.4782, 0.6704], ["Zr", 0.6368, 0.7116, 0.8222], ["O", 0.9985, 0.6351, 0.7212], ["Zr", 0.4884, 0.3549, 0.6991], ["O", 0.5996, 0.0578, 0.7435], ["O", 0.7063, 0.3835, 0.903], ["O", 0.9958, 0.4411, 0.8991], ["O", 0.5411, 0.2709, 0.846], ["O", 0.8952, 0.0133, 0.7206], ["O", 0.7682, 0.1686, 0.9033], ["O", 0.0129, 0.4823, 0.9566], ["O", 0.3369, 0.6483, 0.6661], ["Zr", 0.954, 0.2424, 0.8753], ["O", 0.9932, 0.9916, 0.6702], ["Zr", 0.2723, 0.166, 0.7522], ["Zr", 0.1507, 0.8211, 0.7179], ["O", 0.6411, 0.354, 0.786], ["O", 0.8562, 0.3256, 0.7719], ["O", 0.1641, 0.816, 0.7928]]}, "definitions": "The barrier for holes is the channel's valence edge less the insulator's, and that for electrons is the insulator's conduction edge less the channel's. By our own rule, the glass's valence edge passes over one filled level for every 20 anions, which in oxides usually puts it 0.2 to 0.7 eV under the highest, and with nitrogen can put it further. Its conduction edge passes over up to as many empty levels that are spread over fewer than ten atoms.", "run_times": ["r²SCAN and HSE06 on the channel's crystal (4 atoms): 11 s on 16 vCPUs (Intel Xeon).", "melt, quench and vibrations of the glass with PET-MAD, 6 runs (104 atoms): 882 to 2,017 s each on 4 vCPUs (AMD EPYC, Intel Xeon).", "r²SCAN relaxation of the glass in the DFT code, 6 runs (104 atoms): 118 to 495 s each on 16 vCPUs (AMD EPYC, Intel Xeon).", "levels of the glass in the DFT code, once with HSE06 and twice with dielectric-dependent PBE0, 6 runs (104 atoms): 211 to 685 s each on 16 vCPUs (AMD EPYC, Intel Xeon).", "melt and quench of the insulator on the channel with PET-MAD, 10 runs (284 atoms): 765 to 1,782 s each on 16 vCPUs (AMD EPYC, Intel Xeon).", "r²SCAN relaxation of the stack in the DFT code, 10 runs (374 atoms): 392 to 800 s each on 16 vCPUs (AMD EPYC, Intel Xeon)."]}